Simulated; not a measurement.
{"formula": "Sr2GdRuO6", "space_group": "I4/m", "property": "refractive index and optical absorption", "method": {"name": "r²SCAN by independent particles, moved to HSE06's gap, without excitons, local fields, phonons or spin–orbit coupling", "program": "dft", "known_error": "We have no test on magnets, and in our tests on 54 other crystals with direct gaps over 1.2 eV, it missed the refractive index measured below the gap by 3% on average."}, "notes": ["In a magnet one shift for all transitions is crude, and those within an ion's own shell, which colour many such crystals, are missing. r²SCAN misplaces the f levels of Gd, so the transitions from or to them are unreliable.", "The onsets share the error of HSE06's gap. In our one test on a magnet of a 4d or 5d metal HSE06's gap was about 2 eV wider than the measured one, and in 44 magnetic insulators of 3d metals it missed by 0.7 eV on average.", "The remaining notes are on the crystal's structure and ground state.", "A real form can lie above another if it is made at high pressure or temperature. DFT can also misrank two forms, as r²SCAN puts rutile above anatase, and hcp Co above bcc.", "r²SCAN can choose the wrong magnetic order, or give one to a crystal that really has none."], "caution": "The crystal's structure or ground state is in some doubt; see the notes after the results.", "values": {"refractive_index_at_long_wavelengths": 2.24, "electronic_permittivity": 5.03, "refractive_index_at_589_nm": 2.39, "birefringence_at_long_wavelengths": 0.0, "birefringence_at_589_nm": 0.004, "abbe_number": null, "onset_of_direct_absorption_at_1_per_μm_eV": 3.04, "onset_above_band_gap_eV": 0.7, "onset_of_direct_absorption_at_10_per_μm_eV": 3.09, "direct_absorption_at_589_nm_per_μm": 0, "efficiency_of_an_ideal_solar_cell_0.5_μm_thick_by_direct_absorption_percent": 5.4}, "structure": {"cell": {"a": 5.773, "c": 8.365}, "sites": [["Sr", "4d", 0, 0.5, 0.25], ["Gd", "2a", 0, 0, 0], ["Ru", "2b", 0, 0, 0.5], ["O", "4e", 0, 0, 0.2665], ["O", "8h", 0.2095, 0.3278, 0]], "relaxed_in": "r²SCAN", "starting_structure": "a calculated one from the Materials Project"}, "ground_state": {"method": "r²SCAN", "program": "dft", "energy_above_hull_meV_per_atom": 12, "magnetic_order": "antiferromagnetic"}, "notes_on_the_results": {"notes": ["Every transition is moved up by 1.28 eV, which makes the least direct gap 2.59 eV, as in HSE06. The band gap in HSE06 is 2.34 eV, and without phonons nothing is absorbed between the two.", "The transition across r²SCAN's least direct gap is weak: its Kane energy 2|p|²/m is 0.07 eV, as a mean over polarisations (0.10 across c and 0.00 along c). That is summed over the 2 transitions within about 0.03 eV of the lowest. The first transition at that point whose mean Kane energy is 1 eV or more lies 0.52 eV higher.", "Direct absorption that is under 1 per μm, but can still matter in a thick piece, begins at the least direct gap of 2.59 eV.", "Some polarisation reaches 1 per μm at 2.96 eV, and at 3.05 eV all of them do, a spread of 0.08 eV. By axis, it is first reached at 3.05 eV across c and 2.96 eV along c.", "Up to 10 eV, the mean ε₂, smoothed by 0.1 eV, has peaks of 5.7 at 3.2 eV, 5.7 at 4.4 eV, 4.7 at 7.7 eV and 5.9 at 8.7 eV.", "The mean index rises by 0.1715 from 656 to 486 nm, for an Abbe number of 8.1, which doesn't count, since the crystal absorbs at or near those wavelengths.", "Sunlight (AM1.5G) offers 8.4 mA/cm² above the band gap of 2.34 eV, of which a film 500 nm thick on a mirror, with no reflection at its front, absorbs 2.9 by direct transitions. With only the radiative loss of a perfect absorber with that gap, a film's efficiency would be 5.4%.", "The remaining notes are on the crystal's structure and ground state.", "The crystal lies 12 meV per atom above another structure of this formula, one from the Materials Project in space group P2_1/c.", "Without a U, the gap in r²SCAN of a compound with moments on an open d shell can be several times too narrow.", "The ground state leaves out spin–orbit coupling, which is strong on Ru, and can change or remove the moments, and with them the order and any gap."]}, "run_times": {"this_property": ["HSE06 single point with band energies (20 atoms, 32 k-points, bands at 1 k-point, spin-polarised): 31 s on 16 vCPUs (AMD EPYC).", "r²SCAN single point with independent-particle optics (20 atoms, 150 k-points, 75-point k-mesh for the optics, 204 bands, k·p interpolation between the k-points, spin-polarised): 55 s on 16 vCPUs (AMD EPYC).", "r²SCAN single point with independent-particle optics (20 atoms, 150 k-points, 1 k-point for the optics, 80 empty bands, spin-polarised): 40 s on 16 vCPUs (AMD EPYC).", "Together these used 34 vCPU-minutes."]}}